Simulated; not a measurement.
{"formula": "LaTiAsO2", "space_group": "Cmcm", "property": "band gap", "method": {"name": "HSE06, without phonons or spin–orbit coupling", "program": "dft", "known_error": "In our tests HSE06 closed several narrow gaps, of up to 0.3 eV, and an optical one of 0.75 eV. A zero can also be false where the real crystal has a lower symmetry."}, "notes": ["The calculation keeps the crystal's symmetry, so it could miss a gap that needs orbitals or charges to order, or atoms to pair."], "caution": "The crystal's structure or ground state is in some doubt; see the notes after the results.", "structure": {"cell": {"a": 3.796, "b": 11.726, "c": 7.131}, "sites": [["La", "4c", 0, 0.2733, 0.25], ["Ti", "4a", 0, 0, 0], ["As", "4c", 0, 0.5441, 0.25], ["O", "8f", 0, 0.1583, 0.5503]], "relaxed_in": "r²SCAN", "starting_structure": "a guess, made by putting other elements into another crystal's structure, and relaxing or resizing it with learned potentials"}, "values": {"band_gap_eV": 0.0}, "ground_state": {"method": "r²SCAN", "program": "dft", "energy_above_hull_meV_per_atom": 0, "band_gap_eV": 0.0, "magnetic_order": "none"}, "notes_on_the_results": {"notes": ["The valence and conduction bands overlap, by at least 0.10 eV.", "The remaining notes are on the crystal's structure and ground state.", "The ground state's bands, in r²SCAN, touch or overlap only slightly, and that functional can close a real gap."]}, "run_times": {"this_property": ["HSE06 single point with band energies (10 atoms, 96 k-points, bands at 10 k-points): 30 s on 16 vCPUs (AMD EPYC).", "HSE06 single point (10 atoms, 96 k-points): 45 s on 16 vCPUs (AMD EPYC).", "Together these used 20 vCPU-minutes."]}}